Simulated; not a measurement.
{"formula": "BaMgF4", "space_group": "Cmc2_1", "property": "the elastic constants, and the bulk, shear and Young's moduli", "method": {"name": "small strains, starting from the crystal as relaxed in r²SCAN", "program": "VASP 6.6.1", "run_in": "r²SCAN", "as_run": ["VASP strained the relaxed crystal, in r²SCAN."], "in_general": "The cell is strained slightly along each independent direction, its atoms are relaxed, and the elastic constants are read from the stresses, in the ground state's own method and magnetic order. The moduli are Hill's means for a dense polycrystal at 0 K. They say how a perfect crystal gives at first, and nothing of when it yields or breaks. Our DFT code, VASP or ABINIT gives the forces and stresses, and our own scripts fit the constants to them. Outside our DFT code they also relax the atoms, and they correct VASP's stress for its cutoff."}, "notes": ["VASP strained the relaxed crystal, in r²SCAN."], "caution": "Some of these results are doubtful; see the notes after them.", "structure": {"cell": {"a": 4.119, "b": 14.456, "c": 5.811}, "sites": [["Ba", "4a", 0, 0.1476, 0], ["Mg", "4a", 0, 0.4141, 0.0358], ["F", "4a", 0, 0.0789, 0.544], ["F", "4a", 0, 0.3042, 0.233], ["F", "4a", 0, 0.3329, 0.7719], ["F", "4a", 0, 0.4759, 0.344]], "relaxed_in": "r²SCAN", "starting_structure": "a measured one from the Crystallography Open Database"}, "values": {"bulk_modulus_in_GPa": null, "shear_modulus_in_GPa": null, "Young's_modulus_in_GPa": null}, "notes_on_the_results": {"notes": ["Stiffness: no reliable result. Two cells with opposite strains lie on average 0.04 meV per atom lower than they would if their stress were linear in the strain, so the stresses give no reliable elastic constants. That happens where the atoms are about to shift off their places, and any strain of that kind tips them.", "A linear fit to the stresses all the same gives, in GPa, C₁₁ = 146, C₁₂ = 35.0, C₁₃ = 67.7, C₂₂ = 81.5, C₂₃ = 26.6, C₃₃ = 103, C₄₄ = 25.2, C₅₅ = 56.9, C₆₆ = 33.3 (atoms relaxed under strains of about 1%, x along a and y in the plane of a and b). Hill's mean of those gives a bulk modulus of 61.5 GPa and a shear modulus of 34.6 GPa. These numbers may be far off, and don't count as results."]}, "run_times": {"this_calculation": ["The learned potential PET-OMat, finite-difference Hessian to precondition DFT's relaxation, 7 runs (12 atoms): 14 to 16 s each on 4 vCPUs (AMD EPYC), summing to 1.7 min.", "VASP, r²SCAN relaxation in a fixed cell for the elastic constants, 7 runs (12 atoms, 135 k-points): from 2.5 min (2 steps) to 5.1 min (3 steps) on 16 vCPUs, summing to 30 min.", "Together these used 8.0 vCPU-hours."]}}